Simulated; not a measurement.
{"formula": "Nd2Te3", "space_group": "Pnma", "property": "relaxed structure and ground state", "method": {"name": "r²SCAN", "program": "VASP 6.6.1", "in_general": "The crystal is relaxed with density functional theory in VASP, a plane-wave PAW code, using r²SCAN, a meta-GGA functional, with spin. DFT starts from a learned potential's guess (PET-MAD or PET-OMat) where that lies near the starting structure, and from the starting structure too where the guess goes far. A few collinear magnetic orders are tried wherever a moment survives, and the relaxation keeps the starting symmetry unless such an order lowers it. All this is at 0 K, for perfectly ordered crystals, without zero-point energy, spin–orbit coupling, a Hubbard U or long-range dispersion forces. VASP gives the energies, forces and stresses, and our own optimiser moves the atoms and the cell, with the stress corrected for the finite cutoff.", "caveats": ["Holding 4f in the core leaves false steps in formation energy. Beyond La's own error against measurement, our sesquioxides in plain r²SCAN are bound too weakly by 0.4 eV for each Pr, 0.2 for Nd and 0.1 for Sm, Gd or Lu, and too strongly by 0.1 for Tb to Er and 0.25 for Tm.", "The steps are smaller in halides and alloys. The energy above competing phases mostly cancels these steps. A frozen 4f shell overstates the lanthanides' contraction. In our r²SCAN tests against measured cells, insulators' volumes were typically 2% too large with Pr or Nd and 1 to 2% too small with Dy to Tm, against 0.5% too large with Y, La or Lu.", "Spin–orbit coupling, which is left out, may narrow or close this gap. In our tests on 257 tellurides, pooled over methods from PBE and r²SCAN to hybrids and G₀W₀, it took 0.2 eV off the gap in the median, and up to 0.6.", "Our PAW files hold the 4f electrons of Nd in the core, as those of a trivalent ion, so its 4f moments and levels are left out unless a method treats that shell by name."]}, "notes": ["Nd is calculated as trivalent, with its 4f electrons held in the core, so their moment and levels are left out.", "Holding 4f in the core leaves false steps in formation energy. Beyond La's own error against measurement, our sesquioxides in plain r²SCAN are bound too weakly by 0.4 eV for each Pr, 0.2 for Nd and 0.1 for Sm, Gd or Lu, and too strongly by 0.1 for Tb to Er and 0.25 for Tm. The steps are smaller in halides and alloys. The energy above competing phases mostly cancels these steps. A frozen 4f shell overstates the lanthanides' contraction. In our r²SCAN tests against measured cells, insulators' volumes were typically 2% too large with Pr or Nd and 1 to 2% too small with Dy to Tm, against 0.5% too large with Y, La or Lu."], "structure": {"cell": {"a": 12.353, "b": 4.438, "c": 12.07}, "sites": [["Nd", "4c", 0.0159, 0.25, 0.1872], ["Nd", "4c", 0.1955, 0.25, 0.4989], ["Te", "4c", 0.1193, 0.25, 0.9434], ["Te", "4c", 0.2748, 0.25, 0.1973], ["Te", "4c", 0.4569, 0.25, 0.8758]], "relaxed_in": "r²SCAN", "starting_structure": "a measured one from the Crystallography Open Database", "before_relaxation": {"space_group": "Pnma", "cell": {"a": 12.186, "b": 4.387, "c": 11.869}, "sites": [["Nd", "4c", 0.0153, 0.25, 0.1876], ["Nd", "4c", 0.196, 0.25, 0.4993], ["Te", "4c", 0.1196, 0.25, 0.9431], ["Te", "4c", 0.274, 0.25, 0.2], ["Te", "4c", 0.4562, 0.25, 0.8764]]}}, "values": {"volume_Å3_per_atom": 33.08, "density_g_per_cm3": 6.74, "formation_energy_eV_per_atom": -1.736, "band_gap_eV": 0.2, "least_direct_gap_eV": 0.2, "magnetic_order_without_4f_moments": "none"}, "measured": ["Measured at 153 K: a = 12.186 Å, b = 4.387 Å and c = 11.869 Å (Ijjaali and Ibers, Acta Crystallographica C, 2002; COD 2012921). The relaxed volume is 4.3% larger. In the measured cell, the relaxed fractional coordinates put every atom within 0.04 Å of its measured place."], "notes_on_the_results": {"notes": ["Relaxed Nd₂Te₃: space group Pnma, 20 atoms in the primitive cell, 33.08 Å³ per atom, 6.74 g/cm³", "Neighbours: Nd1 has 7 Te at 3.19 to 3.29 Å. Nd2 has 8 Te (7 at 3.26 to 3.31 and 1 at 3.77 Å). Te1 has 5 Nd (2 at 3.19, 1 at 3.21 and 2 at 3.26 Å). Te2 has 5 Nd (4 at 3.20 to 3.29 and 1 at 3.77 Å). Te3 has 5 Nd (2 at 3.20, 2 at 3.27 and 1 at 3.31 Å).", "Formation energy: −1.736 eV per atom, from double hcp Nd (space group P6_3/mmc) and trigonal Te (space group P3_121).", "Magnetism: no moments survive from a start with parallel spins. Nd's 4f moment is left out, since its 4f electrons are held in the core.", "Band gap (r²SCAN): 0.20 eV, direct, at Γ. Spin–orbit coupling, which is left out, may narrow or close this gap. In our tests on 257 tellurides, pooled over methods from PBE and r²SCAN to hybrids and G₀W₀, it took 0.2 eV off the gap in the median, and up to 0.6."]}, "run_times": {"this_calculation": ["The learned potential PET-OMat, first guess at the structure, which DFT may not use (20 atoms): 19 s on 4 vCPUs (Intel Xeon).", "VASP, r²SCAN single point (20 atoms, 12 k-points, spin-polarised, light settings): 7.2 min on 4 vCPUs (AMD EPYC).", "VASP, r²SCAN single point (20 atoms, 32 k-points): 3.2 min on 16 vCPUs (AMD EPYC).", "The learned potential PET-OMat, finite-difference Hessian to precondition DFT's relaxation (20 atoms): 12 s on 4 vCPUs (Intel Xeon).", "VASP, r²SCAN relaxation (20 atoms, 20 k-points, 3 steps): 4.4 min on 16 vCPUs (Intel Xeon).", "VASP, r²SCAN single point with band energies (20 atoms, 32 k-points, bands at 52 k-points): 8.3 min on 16 vCPUs (AMD EPYC).", "Together these used 4.8 vCPU-hours."]}}